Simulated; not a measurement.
{"formula": "Zr3ON", "space_group": "R-3", "property": "shifts of the vibrations at Γ with pressure", "method": {"name": "harmonic modes at Γ, from force constants by perturbation theory in r²SCAN, in cells with 2% less and more volume, with the shape and atoms relaxed", "program": "The DFT code, with our own scripts for the modes and their slopes", "known_error": "In our only test on a metal, Sb, the slope was nearly twice the measured one, while in 14 insulators without moments, half of 62 measured slopes, all under 10 cm⁻¹ per GPa, were met within 0.4."}, "notes": ["A Grüneisen parameter is −d ln ν/d ln V, and a slope is that times the frequency over the bulk modulus, both at zero pressure and 0 K.", "In our tests, two codes' Grüneisen parameters differed by up to 0.15 for lines above 170 cm⁻¹, and mostly by up to 0.4 for those from 90 to 150, and none under 90 was compared. For a line near 90 cm⁻¹ that pressure softens fast, they were −5.9 and −4.4.", "In our tests on 20 non-magnetic metals in r²SCAN, 1.5 times the k-points along each axis changed the highest line's Grüneisen parameter by 3% or less in 18, and by 10 and 14% in the other two.", "The k-points can move a metal's low modes far: in our tests a denser mesh raised one by half in one metal, and made a large imaginary one real in another."], "caution": "Some of these results are doubtful; see the notes after them.", "values": {"highest_mode_slope_cm-1_per_GPa": 4.1, "highest_mode_gruneisen_parameter": 1.52, "least_gruneisen_parameter_of_modes_from_50_cm-1": 1.1, "modes": [{"frequency_cm-1": 137, "symmetry": "Eg", "allowed_in": "Raman", "gruneisen_parameter": 1.4, "slope_cm-1_per_GPa": 1.0, "kinetic_energy_and_motion": "Zr 99%"}, {"frequency_cm-1": 163, "symmetry": "Eg", "allowed_in": "Raman", "gruneisen_parameter": 2.0, "slope_cm-1_per_GPa": 1.7, "kinetic_energy_and_motion": "Zr 100%"}, {"frequency_cm-1": 180, "symmetry": "Eu", "allowed_in": "infrared", "gruneisen_parameter": 2.46, "slope_cm-1_per_GPa": 2.3, "kinetic_energy_and_motion": "Zr 100%"}, {"frequency_cm-1": 192, "symmetry": "Ag", "allowed_in": "Raman", "gruneisen_parameter": 1.93, "slope_cm-1_per_GPa": 1.9, "kinetic_energy_and_motion": "Zr 99%"}, {"frequency_cm-1": 201, "symmetry": "Eu", "allowed_in": "infrared", "gruneisen_parameter": 1.42, "slope_cm-1_per_GPa": 1.5, "kinetic_energy_and_motion": "Zr 97%"}, {"frequency_cm-1": 202, "symmetry": "Eg", "allowed_in": "Raman", "gruneisen_parameter": 1.1, "slope_cm-1_per_GPa": 1.1, "kinetic_energy_and_motion": "Zr 93%"}, {"frequency_cm-1": 230, "symmetry": "Au", "allowed_in": "infrared", "gruneisen_parameter": 1.52, "slope_cm-1_per_GPa": 1.8, "kinetic_energy_and_motion": "Zr 100%"}, {"frequency_cm-1": 243, "symmetry": "Ag", "allowed_in": "Raman", "gruneisen_parameter": 1.23, "slope_cm-1_per_GPa": 1.5, "kinetic_energy_and_motion": "Zr 99%"}, {"frequency_cm-1": 264, "symmetry": "Ag", "allowed_in": "Raman", "gruneisen_parameter": 1.52, "slope_cm-1_per_GPa": 2.1, "kinetic_energy_and_motion": "Zr 100%"}, {"frequency_cm-1": 285, "symmetry": "Au", "allowed_in": "infrared", "gruneisen_parameter": 1.27, "slope_cm-1_per_GPa": 1.9, "kinetic_energy_and_motion": "Zr 100%"}, {"frequency_cm-1": 377, "symmetry": "Eg", "allowed_in": "Raman", "gruneisen_parameter": 2.84, "slope_cm-1_per_GPa": 5.5, "kinetic_energy_and_motion": "O 93%; stretches Zr–O"}, {"frequency_cm-1": 377, "symmetry": "Eu", "allowed_in": "infrared", "gruneisen_parameter": 2.76, "slope_cm-1_per_GPa": 5.4, "kinetic_energy_and_motion": "O 92%; stretches Zr–O"}, {"frequency_cm-1": 404, "symmetry": "Ag", "allowed_in": "Raman", "gruneisen_parameter": 2.18, "slope_cm-1_per_GPa": 4.5, "kinetic_energy_and_motion": "O 77%, N 21%; stretches Zr–O"}, {"frequency_cm-1": 407, "symmetry": "Au", "allowed_in": "infrared", "gruneisen_parameter": 2.29, "slope_cm-1_per_GPa": 4.8, "kinetic_energy_and_motion": "O 72%, N 19%; stretches Zr–O"}, {"frequency_cm-1": 488, "symmetry": "Eu", "allowed_in": "infrared", "gruneisen_parameter": 1.65, "slope_cm-1_per_GPa": 4.2, "kinetic_energy_and_motion": "N 93%; stretches Zr–N"}, {"frequency_cm-1": 497, "symmetry": "Eg", "allowed_in": "Raman", "gruneisen_parameter": 1.66, "slope_cm-1_per_GPa": 4.2, "kinetic_energy_and_motion": "N 96%; stretches Zr–N"}, {"frequency_cm-1": 498, "symmetry": "Au", "allowed_in": "infrared", "gruneisen_parameter": 1.58, "slope_cm-1_per_GPa": 4.1, "kinetic_energy_and_motion": "N 76%, O 23%; stretches Zr–N"}, {"frequency_cm-1": 517, "symmetry": "Ag", "allowed_in": "Raman", "gruneisen_parameter": 1.52, "slope_cm-1_per_GPa": 4.1, "kinetic_energy_and_motion": "N 77%, O 22%; stretches Zr–N"}], "bulk_modulus_GPa": 194, "percent_change_of_axes_for_1_percent_of_volume": {"a": 0.33, "c": 0.34}}, "structure": {"cell": {"a": 5.642, "c": 15.699}, "sites": [["Zr", "18f", 0.0034, 0.3406, 0.4183], ["O", "6c", 0, 0, 0.3386], ["N", "6c", 0, 0, 0.1629]], "relaxed_in": "r²SCAN", "starting_structure": "a calculated one from the Alexandria database"}, "ground_state": {"method": "r²SCAN", "program": "dft", "energy_above_hull_meV_per_atom": 38, "magnetic_order": "none"}, "notes_on_the_results": {"notes": ["If it's really a metal, free electrons largely hide the infrared lines.", "A separate calculation of its harmonic spectrum, by frozen waves, found no imaginary mode at its own wavevectors."]}, "run_times": {"this_property": ["r²SCAN relaxation in a fixed cell, 5 runs (10 atoms, 9×9×9 k-mesh): from 7 s (2 steps) to 22 s (4 steps) on 16 vCPUs, summing to 74 s.", "r²SCAN DFPT Γ-point phonons with their ground state, 3 runs (10 atoms, 9×9×9 k-mesh): 7.4 to 13 min each on 16 vCPUs, summing to 29 min.", "Together these used 7.9 vCPU-hours."]}}